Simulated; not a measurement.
{"formula": "ZrCo2GaAl4", "space_group": "I4/mmm", "property": "optical response and colour of a metal", "method": {"name": "r²SCAN", "program": "dft", "known_error": "In our tests on 21 metals, its reflectance near 633 nm missed the measured one by 4 percentage points in the median, but by 19 to 28 in copper, TiN and AuAl₂, and in an earlier test by 38 in VN."}, "notes": ["The spectrum is that of independent particles, without local fields or spin–orbit coupling. The free electrons' damping isn't calculated, but taken as 0.1 eV. The transitions between bands are smeared by 0.1 eV, and their lifetimes, which would smooth peaks and dips, are left out.", "A reflectance is a flat surface's at normal incidence, and the colour is that of its mirror reflection in daylight. They and ε are means over polarisations. The film is free-standing and has that mean ε, and the sunlight is AM1.5G. The sphere is far smaller than the wavelength, and a value for a range is a mean over photon energy.", "These are the figures of the magnetic order that is given, and can change much with that order. The plasma energy and colour can be far off if the moments are false.", "The lowest plasmon is taken as the first energy at which ε₁ rises through zero with an ε₂ under 2, or under 5 if that zero is sharp. The strongest peak of energy loss can lie far higher. Over 8 eV ε₁ often grazes zero, so the plasmon can be many eV wide, and another zero could have counted. Its energy hasn't been tested against measurement.", "The remaining notes are on the crystal's structure and ground state.", "r²SCAN puts the magnetic metals Cr, Fe and Co too low in energy beside many of their compounds, so one that has been made can seem unstable, most of all where that element is among its competing phases."], "caution": "The crystal's structure or ground state is in some doubt; see the notes after the results.", "values": {"unscreened_plasma_energy_of_free_electrons_eV": 3.25, "least_unscreened_plasma_energy_over_polarisations_eV": 2.13, "polarisation_of_plasmon_and_onset": "across c", "lowest_plasmon_eV": 17.39, "interband_onset_eV": null, "reflectance_percent": {"450 nm": 46, "550 nm": 48, "633 nm": 49, "650 nm": 50}, "permittivity_at_633_nm": {"ε1": 5.9, "ε2": 19}, "interband_ε2": {"0.5 eV": 37, "0.75 eV": 28, "1 eV": 27, "1.25 eV": 27, "1.5 eV": 21, "2 eV": 18, "3 eV": 16, "5 eV": 11}, "colour_CIELAB": {"L*": 75, "a*": -1, "b*": 1, "C*": 2}, "sunlight_absorbed_by_an_opaque_piece_percent": 48, "daylight_through_a_10_nm_film_percent": 24, "width_of_hyperbolic_range_eV": 0.0, "absorption_of_a_small_sphere_in_water_um2_per_um3": {"400 to 700 nm": 12, "700 to 1350 nm": 5.0}, "mean_interband_ε2_from_800_to_2500_nm": 28}, "structure": {"cell": {"a": 3.942, "c": 14.732}, "sites": [["Zr", "2a", 0, 0, 0], ["Co", "4e", 0, 0, 0.2407], ["Ga", "2b", 0, 0, 0.5], ["Al", "8g", 0, 0.5, 0.1515]], "relaxed_in": "r²SCAN", "starting_structure": "a calculated one, made by putting other elements into a structure from the Materials Project or the Crystallography Open Database and relaxing it with the learned potential PET-OMat"}, "ground_state": {"method": "r²SCAN", "program": "dft", "energy_above_hull_meV_per_atom": 8, "magnetic_order": "ferromagnetic", "kind_of_order_is_decided_in_this_method": false}, "notes_on_the_results": {"notes": ["The free electrons' plasma energy is 3.25 eV (3.7 across c and 2.1 along c). The plasmon is given for light polarised across c, where the crystal conducts best. That polarisation's ε₁ first rises through zero at 0.85 eV, but with an ε₂ of 32 that is too damped to count as a plasmon. The lowest zero that is sharp, or has little loss, is the plasmon at 17.39 eV.", "For light polarised across c, the ε₂ of the transitions between bands is already over 1 at 0.3 eV, the lowest energy that is looked at, so no onset is given. A clear window, in which it stays under 1 just above the plasmon, is looked for only where the plasmon lies under 5 eV.", "The absorption of a small sphere of it in water has no strong, clear peak between 0.5 and 5 eV, but rises to 43 μm² per μm³ by 5 eV. The sphere's plasmon needs ε₁ near −3.5 and a small ε₂.", "From 2.74 eV to 4.77 eV, ε₁ is negative for one polarisation and positive for another, and that is the widest of several such stretches. But to count as hyperbolic it has to be larger in size than ε₂ in both, and no such range is 0.05 eV wide. Within that stretch it comes nearest at 3.04 eV, where ε is 6.8 + 13i across c and −5.1 + 21i along c.", "The remaining notes are on the crystal's structure and ground state.", "The magnetic order is undecided, since the lowest states are too close to rank with confidence. DFT often gives a metal weak moments that the real one lacks, so this one's may not be real."]}, "run_times": {"this_property": ["r²SCAN single point with independent-particle optics (8 atoms, 784 k-points, 51 empty bands, spin-polarised): 13 min on 4 vCPUs (AMD EPYC)."]}}